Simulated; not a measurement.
{"formula": "Cs2Cu3ZrF12", "space_group": "P2_1/m", "property": "effective masses", "method": {"name": "r²SCAN without spin–orbit coupling or phonons, as the bare bands' conductivity masses, averaged over each edge's carriers at 300 K", "program": "The DFT code and BoltzTraP2 26.3.1"}, "notes": ["A carrier's mass is the harmonic mean over directions.", "The distance to the next band is the least at one k-point, among the states within 0.1 eV of the edge.", "A density-of-states mass is that of one band with both spins which would hold as many carriers.", "The moments are held in their order, which a real crystal may have lost at 300 K. Another order, even of nearly the same energy, can halve or double a heavy mass.", "Values are capped at 50 mₑ. A heavier mass is only rough, and the interpolation's noise can make it far too light.", "Coordinates of k are in the reciprocal axes of the conventional cell.", "The remaining notes are on the crystal's structure and ground state.", "r²SCAN can choose the wrong magnetic order, or give one to a crystal that really has none."], "caution": "Some of these results are doubtful; see the notes after them.", "structure": {"cell": {"a": 7.797, "b": 7.09, "c": 10.307, "beta": 94.78}, "sites": [["Cs", "2e", 0.0143, 0.25, 0.6501], ["Cs", "2e", 0.5566, 0.25, 0.8754], ["Cu", "2a", 0, 0, 0], ["Cu", "2d", 0.5, 0, 0.5], ["Cu", "2e", 0.2184, 0.25, 0.272], ["Zr", "2e", 0.7029, 0.25, 0.2594], ["F", "2e", 0.0154, 0.25, 0.9381], ["F", "2e", 0.4621, 0.25, 0.1721], ["F", "2e", 0.5994, 0.25, 0.4633], ["F", "2e", 0.9394, 0.25, 0.355], ["F", "4f", 0.1407, 0.0518, 0.1577], ["F", "4f", 0.2318, 0.5718, 0.8833], ["F", "4f", 0.2973, 0.0568, 0.394], ["F", "4f", 0.3486, 0.0198, 0.6724]], "relaxed_in": "r²SCAN", "starting_structure": "a measured one from the Crystallography Open Database"}, "values": {"electron_mass_mₑ": 8.0, "electron_masses_by_direction_mₑ": {"along b": 2.8, "at 19° from [101]": "over 50", "at 3° from [10−1]": "over 50"}, "electron_density_of_states_mass_mₑ": 5.3, "effective_density_of_conduction_states_at_300_K_per_cm3": 3.1e+20, "conduction_bottom_at": "zone-boundary point k = (0.5, 0, −0.5)", "distance_to_the_next_conduction_band_of_its_spin_eV": 0.29, "distance_to_the_conduction_bottom_of_the_other_spin_eV": 0.53, "hole_mass_mₑ": "over 50", "hole_masses_by_direction_mₑ": {"along b": 25, "at 14° from [10−1]": "over 50", "at 22° from the normal to the bc plane": "over 50"}, "hole_density_of_states_mass_mₑ": 11, "effective_density_of_valence_states_at_300_K_per_cm3": 9.3e+20, "valence_top_at": "Γ", "distance_to_the_next_valence_band_of_its_spin_eV": 0.0, "distance_to_the_valence_top_of_the_other_spin_eV": 0.21}, "ground_state": {"method": "r²SCAN", "program": "dft", "energy_above_hull_meV_per_atom": 0, "magnetic_order": "ferrimagnetic", "kind_of_order_is_decided_in_this_method": false}, "notes_on_the_results": {"notes": ["Electrons, whose edge lies at the zone-boundary point k = (0.5, 0, −0.5): 2.81 mₑ along b, 68 at 19° from [101] and 220 at 3° from [10−1], with a harmonic mean of 7.99. Their density-of-states mass, that of one band with both spins which would hold as many carriers as all their valleys do, is 5.32 mₑ. At the edge's own wavevector, the next band of its spin lies 0.38 eV higher. Among the states within 0.1 eV of the edge, that vertical distance falls to about 0.29 eV. The other spin's edge lies about 0.53 eV higher.", "Holes, whose edge lies at Γ: 24.9 mₑ along b, 79 at 14° from [10−1] and 290 at 22° from the normal to the bc plane, with a harmonic mean of 53. Their density-of-states mass, that of one band with both spins which would hold as many carriers as all their valleys do, is 11.1 mₑ. At the edge's own wavevector, the next band of its spin lies 0.09 eV lower. Among the states within 0.1 eV of the edge, that vertical distance falls to zero. The other spin's edge lies about 0.21 eV lower.", "The gap of these bands, 0.90 eV, is well under HSE06's, 4.14, but HSE06 can overstate the gaps of such compounds, so either may be the nearer.", "The remaining notes are on the crystal's structure and ground state.", "The magnetic order is undecided, since the lowest states are too close to rank with confidence.", "Without a U, the gap in r²SCAN of a compound with moments on an open d shell can be several times too narrow."], "on_the_method": {"known_error": "We have no test on magnets or on bands as narrow as its electrons' and holes', whose masses depend strongly on the functional, and whose real carriers often hop as small polarons."}}, "run_times": {"this_property": ["r²SCAN single point with band energies, 8 runs (36 atoms, 72 k-points, spin-polarised): from 30 s (bands at 33 k-points) to 3.6 min (bands at 170 k-points) on 16 vCPUs, summing to 19 min.", "BoltzTraP2, band interpolation and Boltzmann transport (36 atoms, 9 bands, 396 irreducible k-points): 3 s on 4 vCPUs (AMD EPYC).", "Together these used 5.0 vCPU-hours."]}}